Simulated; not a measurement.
{"formula": "CrRh2Ir5", "space_group": "I4/mmm", "property": "relaxed structure and formation energy", "method": {"name": "r²SCAN", "program": "dft", "known_error": "On magnetic metals in our tests, it missed measured formation enthalpies by 0.08 eV per atom and volumes by 2% on average. Its competing phases and elements may have used any of our builds. Put on one zero, their energies agreed within 0.13 meV per atom in nine of ten, but about one magnetic run in fifty ended in another state."}, "notes": ["A learned potential took the relaxation's first steps, and DFT finished it. No distortion of lower symmetry was looked for, except any that an order of spins or orbitals brings, so the crystal may be unstable against one.", "The values with spin–orbit coupling rest on a further run, with no atom moved and the spins started along c. All the others leave it out.", "The hull is built from a list of measured and predicted phases of these elements, in the same method. Most of those were relaxed by a learned potential and then loosely by DFT, which in a few left the potential's cell as it was.", "In our tests the cohesive energies of 22 transition metals missed by 0.4 eV per atom on average, and a compound carries its elements' errors in proportion.", "The states at the Fermi level are averaged over about 0.1 eV.", "A label such as Ir1 counts that element's sites, in the structure's order.", "The formation energy is relative to antiferromagnetic bcc Cr, fcc Rh and fcc Ir.", "Our list of phases has no other structure of this formula, so none was compared.", "r²SCAN puts the magnetic metals Cr, Fe and Co too low in energy beside many of their compounds, so one that has been made can seem unstable, most of all where that element is among its competing phases. In our tests, the formation energies of CoSb, Co₂P, Zr₂Co, HfCo₂, FeGe, FeSi and Cr₃Si lay about 0.1 to 0.2 eV per atom above measured ones, but those of Pt's alloys with Cr or Fe (CrPt₃, FePt, FePt₃ and Fe₃Pt) lay about as far below.", "r²SCAN can give a metal moments that are too large, or that the real one lacks, and can choose the wrong order."], "values": {"formation_energy_eV_per_atom": -0.127, "energy_above_hull_meV_per_atom": 11, "cohesive_energy_eV_per_atom": 6.38, "band_gap_eV": 0.0, "states_at_fermi_level_per_eV_per_atom": 0.9, "unenhanced_sommerfeld_coefficient_mJ_per_K2_per_mol_of_atoms": 2.12, "density_g_per_cm3": 18.24, "volume_Å3_per_atom": 13.87, "magnetic_order": "ferromagnetic", "kind_of_order_is_decided_in_this_method": true, "net_moment_μB_per_formula_unit": 1.0, "formation_energy_with_spin_orbit_eV_per_atom": -0.134, "band_gap_with_spin_orbit_eV": 0.0, "states_at_fermi_level_with_spin_orbit_per_eV_per_atom": 0.9, "dimensions_of_bonding": 3, "is_polar": false, "nearest_neighbours_Å": {"Cr–Ir": 2.68, "Ir–Ir": 2.68, "Rh–Rh": 2.69}, "neighbours": {"Cr": "12 Ir (8 at 2.68 and 4 at 2.69 Å) [cuboctahedron]", "Rh": "4 Rh at 2.69 Å and 8 Ir (4 at 2.70 and 4 at 2.73 Å) [cuboctahedron]", "Ir1": "8 Ir at 2.68 Å and 4 Cr at 2.69 Å [cuboctahedron]", "Ir2": "2 Cr at 2.68 Å, 6 Ir (2 at 2.68 and 4 at 2.69 Å) and 4 Rh (2 at 2.70 and 2 at 2.73 Å) [cuboctahedron]"}, "shortest_distances_of_other_pairs_Å": {"Cr–Cr": 3.81, "Cr–Rh": 3.84}, "lowest_mixture_of_other_formulas": [{"formula": "CrIr3", "space_group": "Pm-3m", "share_of_atoms": 0.5, "formation_energy_eV_per_atom": -0.249, "structure_is_from": "the Materials Project"}, {"formula": "Rh4Ir5", "space_group": "I4/mmm", "share_of_atoms": 0.375, "formation_energy_eV_per_atom": -0.028, "structure_is_from": "OQMD"}, {"formula": "Rh2Ir", "space_group": "Immm", "share_of_atoms": 0.125, "formation_energy_eV_per_atom": -0.025, "structure_is_from": "Alexandria"}], "energy_above_that_mixture_meV_per_atom": 11}, "structure": {"cell": {"a": 3.809, "c": 15.294}, "sites": [["Cr", "2a", 0, 0, 0], ["Rh", "4e", 0, 0, 0.2513], ["Ir", "2b", 0, 0, 0.5], ["Ir", "8g", 0, 0.5, 0.1233]], "relaxed_in": "r²SCAN", "before_relaxation": {"source": "a calculated one from the Alexandria database", "space_group": "I4/mmm", "cell": {"a": 3.836, "c": 15.36}, "sites": [["Cr", "2a", 0, 0, 0], ["Rh", "4e", 0, 0, 0.2518], ["Ir", "2b", 0, 0, 0.5], ["Ir", "8g", 0, 0.5, 0.1219]]}}, "run_times": {"relaxation_and_ground_state": ["The learned potential PET-OMat, first guess at the structure, which DFT may not use (8 atoms): 10 s on 4 vCPUs (AMD EPYC).", "r²SCAN single point, 7 runs: from 7 s (8 atoms, 400 k-points, light settings) to 29 s (8 atoms, 784 k-points, spin-polarised) on 4 vCPUs (AMD EPYC), summing to 2.0 min.", "r²SCAN single point, 5 runs (spin-polarised): from 12 s (16 atoms, 200 k-points, light settings) to 46 s (32 atoms, 196 k-points) on 16 vCPUs (AMD EPYC), summing to 1.9 min.", "r²SCAN relaxation, 5 runs (spin-polarised): from 10 s (8 atoms, 400 k-points, 6 steps) to 78 s (32 atoms, 196 k-points, 4 steps) on 16 vCPUs (AMD EPYC), summing to 3.1 min.", "r²SCAN single point with band energies (8 atoms, 784 k-points, bands at 172 k-points, spin-polarised): 16 s on 16 vCPUs (AMD EPYC).", "r²SCAN single point with density of states (8 atoms, 243 k-points, 1,944-point k-mesh for the density of states, spin-polarised): 14 s on 16 vCPUs (AMD EPYC).", "r²SCAN+SOC single point with density of states (8 atoms, 243 k-points, 1,944-point k-mesh for the density of states): 26 s on 16 vCPUs (AMD EPYC).", "Together these used 1.7 vCPU-hours."]}}